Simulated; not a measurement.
{"material": "A free film of polar orthorhombic (Pca2₁) HfO2 with (100) faces, 4 layers of cations thick, at its crystal's own lattice, with 2 × (O replaced by 2 F) on each face of the cell", "series": ["A free film of polar orthorhombic (Pca2₁) HfO2 with (100) faces, 4 layers of cations thick, at its crystal's own lattice, with both faces ended alike. What changes is the ending.", "A free film of polar orthorhombic (Pca2₁) HfO2 with (100) faces, at its crystal's own lattice, with 2 × (O replaced by 2 F) on each face of the cell. What changes is the thickness.", "A free film of HfO2 with faces that come from the fluorite cube's {100}, 4 layers of cations thick, at its crystal's own lattice, with 2 × (O replaced by 2 F) on each face of the cell. What changes is the phase and its face.", "A free film of a compound in the phase polar orthorhombic (Pca2₁) with (100) faces, 4 layers of cations thick, at its crystal's own lattice, with 2 × (O replaced by 2 F) on each face of the cell. What changes is the compound."], "method": "Plane-wave PAW DFT in VASP 6.6.1, with static nuclei and a 600 eV cutoff, on a neutral periodic film of Hf8O12F8 with 14 Å of vacuum and a dipole correction. It was cut from the crystal's r²SCAN+rVV10 structure (indexed on a cell of 5.225, 5.015 and 5.038 Å at 90.0°, 90.0° and 90.0°), with a face of 5.015 × 5.038 Å at 90.0°. Energies are on a 2×2 k-mesh that is shifted off Γ. Levels are on a 2×2 one with Γ, which can miss a band's edge, and so are HSE06's energies, as differences from r²SCAN+rVV10's. One-shot HSE06 is HSE06's energy and levels on r²SCAN+rVV10's orbitals, without self-consistency. There is no vibrational energy, substrate or electrode. The learned potential PET-MAD, with an electrostatic term of ours, relaxed 519 arrangements of a face on 1 cut of the crystal, with the inside held, and then 12 whole films. With its steps, r²SCAN+rVV10 relaxed 1 structure. No larger cell was searched, and no other phase unless the film fell into it. Every atom was free, with no symmetry. The other functionals' values are single points on that structure and on its crystal's. By our own marks, a film keeps its phase if at most a twentieth of its middle layers' bonds break, as few are new, and as vectors they lie within 0.35 Å of the crystal's on average. A bond that moves by over 1.2 Å counts as broken.", "known_errors": ["We have no measured energy for this sort of ending.", "The crystals' ionisation energies in HSE06, one-shot or self-consistent, against 9 from photoemission on oxides and GaN: 7% off on average (our mark is 10%), and 3 are too large in size; the changes between them are 71% off (mark 50%), and 24 of 27 go the right way. This missed our marks.", "A search with twice the effort, from another seed, found a lower form, by over 0.02 J/m², in 3 of 34 films with an ending or moved ions that keep their phase. The largest gain was 0.09 J/m², or 8% of their mean surface energy.", "The records give the forms so found, but a film with no such start may have missed as much.", "In PBEsol, Quantum ESPRESSO's energies for each area differ from VASP's by 1.1% on average, in 82 of our bare films.", "On average over the 348 of our bare HfO2 films that had both, one-shot HSE06 differs from self-consistent HSE06 by 0.3% in the energy for each area, +0.05 eV (+0.6%) in the ionisation energy and +0.13 eV (+2.5%) in the gap.", "Another code, our DFT code, with its own PAW files, puts the polar, antipolar and tetragonal crystals' r²SCAN+rVV10 energies over the monoclinic's within 2.1 meV per cation of VASP's, and within 3.5%."], "thickness_at_the_crystal's_density_nm": 1.04, "r²SCAN+rVV10_phase": "Of the 42 bonds that its middle has as cut, it has broken 0, and it has made 0 new. As vectors they lie 0.05 Å from the crystal's. The coordination there is 6.9. So it keeps its phase.", "energies": {"about": "The film's energy over that of its crystal and the gases, for the area of its two faces, so it's their mean. The cell takes up 8 HF and gives off 4 H2O, as free molecules at 0 K.", "surface_energy_J_per_m2": {"r²SCAN+rVV10": -1.08, "r²SCAN": -1.232, "PBEsol": -1.014, "LDA": -1.146, "one-shot HSE06": -1.074, "HSE06": -1.078}, "the_compound's_usual_phase": "monoclinic (P2₁/c)", "the_film's_energy_over_that_phase's_crystal_and_the_gases_meV_per_cation": {"r²SCAN+rVV10": -381.1, "r²SCAN": -424.2, "PBEsol": -339.7, "LDA": -403.1, "one-shot HSE06": -351.6, "HSE06": -352.4}, "its_own_crystal's_part_of_that_meV_per_cation": {"r²SCAN+rVV10": 44.8, "r²SCAN": 61.7, "PBEsol": 60.0, "LDA": 48.6, "one-shot HSE06": 71.9, "HSE06": 72.4}, "coverage": "7.92 × (O replaced by 2 F) per nm²", "energy_of_the_change_from_the_bare_film_eV": {"for": "each (O replaced by 2 F)", "r²SCAN+rVV10": -2.382, "r²SCAN": -2.279, "PBEsol": -2.058, "LDA": -2.386, "one-shot HSE06": -2.019, "HSE06": -2.017, "methods_agree_on_the_sign": "yes"}}, "r²SCAN+rVV10_stress": {"about": "The film's stress beyond its crystal's, as the mean of its two faces. It's positive where a face would shrink, and x is along the cell's first axis.", "surface_stress_N_per_m": {"xx": 0.41, "yy": -0.56, "xy": 0.72}}, "r²SCAN+rVV10_polarisation": {"cations'_mean_shift_against_the_anions_along_x_y_and_the_normal_A": {"in_the_crystal": [0.0, -0.287, 0.0], "in_the_film's_middle": [0.0, -0.29, 0.0]}, "about_that_shift": "The film's is the crystal's, plus the mean change in each middle cation's offset from the centre of the 8 anions that are its nearest in the unstrained crystal.", "that_shift_in_the_middle_along_the_crystal's_as_percent_of_it": 101}, "levels_eV": {"the_top's_vacuum_over_the_bottom's": {"r²SCAN+rVV10": 0.0, "r²SCAN": 0.0, "PBEsol": 0.0, "LDA": 0.0, "HSE06": 0.0}, "about_the_edges": "Against the vacuum beside each face. The film's own edges are its last filled and first empty levels, wherever in the film they lie. The crystal's edges are those of the bulk, placed by the mean potential at the middle layers' cations, so they leave out surface states and confinement.", "the_film's_own_edges": {"r²SCAN+rVV10": {"top": {"ionisation_energy": 9.66, "electron_affinity": 4.47}, "bottom": {"ionisation_energy": 9.66, "electron_affinity": 4.47}, "gap": 5.19}, "one-shot HSE06": {"top": {"ionisation_energy": 10.44, "electron_affinity": 3.97}, "bottom": {"ionisation_energy": 10.44, "electron_affinity": 3.97}, "gap": 6.47}, "HSE06": {"top": {"ionisation_energy": 10.56, "electron_affinity": 4.18}, "bottom": {"ionisation_energy": 10.56, "electron_affinity": 4.18}, "gap": 6.38}}, "the_crystal's_edges": {"r²SCAN+rVV10": {"top": {"ionisation_energy": 9.48, "electron_affinity": 4.49}, "bottom": {"ionisation_energy": 9.48, "electron_affinity": 4.49}, "gap": 4.99}, "one-shot HSE06": {"top": {"ionisation_energy": 10.24, "electron_affinity": 4.0}, "bottom": {"ionisation_energy": 10.24, "electron_affinity": 4.0}, "gap": 6.24}, "HSE06": {"top": {"ionisation_energy": 10.36, "electron_affinity": 4.21}, "bottom": {"ionisation_energy": 10.36, "electron_affinity": 4.21}, "gap": 6.15}}, "change_in_the_crystal's_ionisation_energy_from_the_bare_film_as_the_faces'_mean": {"r²SCAN+rVV10": 1.54, "one-shot HSE06": 1.54, "HSE06": 1.67, "methods_agree_on_the_sign": "yes"}}, "r²SCAN+rVV10_structure": {"about": "Coordinations are Hoppe's effective ones, with their weighted bond lengths. An anion's charge is Bader's, with its hydrogens'. A face's anions are those down to 1.2 Å under its outer layer of cations.", "space_group_within_0.05_A": "Pc", "its_cut_leaves_two_like_faces": true, "the_crystal": {"coordination": 6.8, "bond_A": 2.131, "bader_charge_e": 2.66, "anions": ["4 O on 3 cations at 2.10 Å, -1.32 e", "4 O on 4 cations at 2.17 Å, -1.34 e"]}, "layers_of_cations_from_the_top": {"coordination": [6.6, 6.9, 6.9, 6.6], "bond_A": [2.08, 2.134, 2.134, 2.08], "bader_charge_e": [2.74, 2.66, 2.66, 2.74]}, "spacings_between_them_A": [2.636, 2.613, 2.636], "their_changes_from_the_crystal's_percent": [0.9, 0.0, 0.9], "each_face's_anions_and_any_foreign_ones_inside": {"top": ["1 F on 1 cation at 1.90 Å, -0.66 e", "3 F on 2 cations at 2.09 Å, -0.73 e", "1 O on 3 cations at 2.11 Å, -1.32 e"], "bottom": ["1 F on 1 cation at 1.90 Å, -0.66 e", "3 F on 2 cations at 2.09 Å, -0.73 e", "1 O on 3 cations at 2.11 Å, -1.32 e"]}, "cell_A": [[5.015, 0.0, 0.0], [0.0, 5.038, 0.0], [0.0, 0.0, 25.7]], "fractional_positions": {"F": "0.0882 0.1761 0.7269; 0.5305 0.9709 0.6966; 0.5916 0.4711 0.6956; 0.0903 0.6221 0.6746; 0.0901 0.1220 0.3254; 0.5912 0.9712 0.3043; 0.5303 0.4709 0.3033; 0.0877 0.6756 0.2731", "Hf": "0.2730 0.2414 0.6638; 0.7314 0.7444 0.6429; 0.7371 0.2427 0.5578; 0.2742 0.7417 0.5438; 0.2742 0.2417 0.4562; 0.7370 0.7427 0.4421; 0.7313 0.2443 0.3570; 0.2728 0.7413 0.3361", "O": "0.9400 0.1061 0.6264; 0.4542 0.4928 0.6030; 0.4696 0.9915 0.5990; 0.9277 0.6089 0.5771; 0.0788 0.1079 0.5242; 0.5478 0.4910 0.5023; 0.5478 0.9911 0.4977; 0.0788 0.6079 0.4757; 0.9276 0.1090 0.4229; 0.4694 0.4916 0.4009; 0.4542 0.9928 0.3969; 0.9398 0.6061 0.3735"}}, "run_times": ["a crystal's r²SCAN+rVV10 relaxation in VASP, with steps from PET-MAD (12 atoms): 430 s on 8 vCPUs (AMD EPYC).", "a search of the faces with the learned potential PET-MAD, 5 runs (24 to 28 atoms): 111 to 164 s each on 16 vCPUs (AMD EPYC).", "a film's r²SCAN+rVV10 relaxation in VASP, with steps from PET-MAD, 5 runs (24 to 28 atoms): 209 to 525 s each on 16 vCPUs (AMD EPYC, Intel Xeon).", "relaxations with the learned potential PET-MAD, 3 runs (24 to 28 atoms): 40 to 42 s each on 8 vCPUs (AMD EPYC, Intel Xeon).", "a film's single points in VASP, in r²SCAN+rVV10, r²SCAN, PBEsol and the LDA, with Bader's charges by critic2, 2 runs (24 to 28 atoms): 359 to 456 s each on 16 vCPUs (AMD EPYC, Intel Xeon).", "a film's one-shot HSE06 single point in VASP, after one in r²SCAN+rVV10, 2 runs (24 to 28 atoms): 165 to 263 s each on 16 vCPUs (AMD EPYC, Intel Xeon).", "a film's HSE06 single point in VASP, after one in r²SCAN+rVV10, 2 runs (24 to 28 atoms): 898 to 1,878 s each on 16 vCPUs (AMD EPYC, Intel Xeon).", "a crystal's single points in VASP, in r²SCAN+rVV10, r²SCAN, PBEsol and the LDA, with Bader's charges by critic2, 2 runs (12 atoms): 174 to 257 s each on 8 vCPUs (AMD EPYC).", "a crystal's one-shot HSE06 single point in VASP, after one in r²SCAN+rVV10, 3 runs (12 atoms): 95 to 135 s each on 8 vCPUs (AMD EPYC).", "a crystal's HSE06 single point in VASP, after one in r²SCAN+rVV10 (12 atoms): 544 s on 16 vCPUs (AMD EPYC).", "a crystal's HSE06 single point in VASP, after one in r²SCAN+rVV10, 2 runs (12 atoms): 583 to 599 s each on 32 vCPUs (AMD EPYC).", "a crystal's r²SCAN+rVV10 relaxation in VASP, with steps from PET-MAD (12 atoms): 473 s on 16 vCPUs (AMD EPYC).", "a crystal's single points in VASP, in r²SCAN+rVV10, r²SCAN, PBEsol and the LDA, with Bader's charges by critic2 (12 atoms): 176 s on 16 vCPUs (AMD EPYC).", "a molecule's r²SCAN+rVV10 relaxation in VASP, and its single points in the other functionals, 2 runs (2 to 3 atoms): 457 to 496 s each on 16 vCPUs (AMD EPYC)."]}